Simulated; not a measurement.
{"formula": "CsTl2AlF6", "space_group": "R-3m", "property": "relaxed structure and formation energy", "method": {"name": "r²SCAN", "program": "our DFT code", "known_error": "On oxides and halides in our tests, it missed measured formation enthalpies by 0.07 eV per atom and volumes by 1% on average. Its competing phases and elements may have used any of our builds. Put on one zero, their energies agreed within 0.13 meV per atom in nine of ten, but about one magnetic run in fifty ended in another state."}, "notes": ["A learned potential took the relaxation's first steps, and DFT finished it. No distortion of lower symmetry was looked for, except any that an order of spins or orbitals brings, so the crystal may be unstable against one.", "The values with spin–orbit coupling rest on a further run, with no atom moved. All the others leave it out. In our tests on six compounds, our DFT code and VASP differed by 0.01 eV per atom on average in the coupling's effect on the formation energy.", "The hull is built from a list of measured and predicted phases of these elements, in the same method. Most of those were relaxed by a learned potential and then loosely by DFT, which in a few left the potential's cell as it was.", "Without spin–orbit coupling, which lowers free atoms of Tl, Pb, Bi and Po, the cohesive energy is too high.", "The formation energy is relative to bcc Cs, hcp Tl, fcc Al and F₂ molecules.", "Our list of phases has no other structure of this formula, so none was compared.", "Without spin–orbit coupling, the gap in r²SCAN of a halide of Tl or Pb is typically about 10% too narrow.", "With spin–orbit coupling a gap in r²SCAN is usually too narrow, so it needn't be nearer the real one than the gap without."], "structure": {"cell": {"a": 5.908, "c": 19.863}, "sites": [["Cs", "3a", 0, 0, 0], ["Tl", "6c", 0, 0, 0.2128], ["Al", "3b", 0, 0, 0.5], ["F", "18h", 0.1471, 0.8529, 0.5516]], "relaxed_in": "r²SCAN", "before_relaxation": {"source": "a calculated one from the Open Quantum Materials Database", "space_group": "R-3m", "cell": {"a": 5.805, "c": 18.885}, "sites": [["Cs", "3a", 0, 0, 0], ["Tl", "6c", 0, 0, 0.222], ["Al", "3b", 0, 0, 0.5], ["F", "18h", 0.1493, 0.8507, 0.5547]]}}, "values": {"formation_energy_eV_per_atom": -2.959, "energy_above_hull_meV_per_atom": 12, "cohesive_energy_eV_per_atom": 4.33, "band_gap_eV": 5.04, "gap_is_direct": true, "least_direct_gap_eV": 5.04, "density_g_per_cm3": 5.66, "volume_Å3_per_atom": 20.01, "magnetic_order": "none", "formation_energy_with_spin_orbit_eV_per_atom": -2.921, "band_gap_with_spin_orbit_eV": 4.83, "least_direct_gap_with_spin_orbit_eV": 4.83, "dimensions_of_bonding": 3, "is_polar": false, "nearest_neighbours_Å": {"Al–F": 1.82, "Tl–F": 2.72, "Cs–F": 2.98}, "neighbours": {"Cs": "6 F at 2.98 Å", "Tl": "9 F (3 at 2.72 and 6 at 2.96 Å)", "Al": "6 F at 1.82 Å [AlF₆ octahedron]", "F": "1 Al at 1.82 Å, 3 Tl (1 at 2.72 and 2 at 2.96 Å) and 1 Cs at 2.98 Å"}, "shortest_distances_of_other_pairs_Å": {"Tl–Al": 3.53, "Tl–Tl": 3.87}, "lowest_mixture_of_other_formulas": [{"formula": "Tl3AlF6", "space_group": "Pnma", "share_of_atoms": 0.5, "formation_energy_eV_per_atom": -2.735, "structure_is_by_analogy": true}, {"formula": "Cs2TlAlF6", "space_group": "Fm-3m", "share_of_atoms": 0.5, "formation_energy_eV_per_atom": -3.208, "structure_is_from": "the Materials Project"}], "energy_above_that_mixture_meV_per_atom": 12}, "notes_on_the_results": {"notes": ["Through its 9 F, Tl shares faces with 3 Tl and 3 Al, and corners with 6 Tl. Through its 6 F, Al shares faces with 6 Tl. That count leaves out Cs.", "No moments survive from a start with parallel spins.", "The band gap is direct, at the zone-boundary point k = (0, 0.5, 1). Here k is in the reciprocal axes of the conventional cell."]}, "run_times": {"relaxation_and_ground_state": ["The learned potential PET-MAD, first guess at the structure, which DFT may not use (10 atoms): 10 s on 4 vCPUs (AMD EPYC).", "Our DFT code, r²SCAN single point, 3 runs (10 atoms): from 5 s (36 k-points) to 7 s (200 k-points) on 4 vCPUs (AMD EPYC), summing to 19 s.", "Our DFT code, r²SCAN relaxation (10 atoms, 4×4×4 k-mesh, 5 steps): 8 s on 4 vCPUs (AMD EPYC).", "Our DFT code, r²SCAN single point with band energies, 2 runs (10 atoms, 4×4×4 k-mesh): 8 s (bands at 48 k-points) and 8 s (bands at 25 k-points) on 4 vCPUs (AMD EPYC).", "Our DFT code, r²SCAN+SOC single point with band energies (10 atoms, 36 k-points, bands at 8 k-points): 11 s on 4 vCPUs (AMD EPYC).", "Our DFT code, r²SCAN+SOC single point with band energies (10 atoms, 36 k-points, with a search for the band edges over many further k-points): 9 s on 16 vCPUs (Intel Xeon).", "Together these used 6.7 vCPU-minutes."]}}